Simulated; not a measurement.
{"formula": "La3NiAl3Si2", "space_group": "P-62m", "property": "plasma frequency and Fermi velocity", "method": {"name": "r²SCAN", "program": "The DFT code and BoltzTraP2 26.3.1", "known_error": "In our tests on 28 metals, its plasma frequencies missed the measured ones by 13% in the median and were mostly too high, most of all in the magnets Fe and FeSn, at 1.7 and 2.6 times the measured."}, "notes": ["BoltzTraP2 interpolated the bands from 665 irreducible k-points. The sums over the Fermi surface are at 300 K, without spin–orbit coupling. The plasma frequency is Drude's, unscreened. All electrons are taken to have one mean free path λ, which isn't calculated. Correlations that make electrons heavier are left out.", "These are the figures of the magnetic order that is given, and can change much with that order."], "caution": "The crystal's structure or ground state is in some doubt; see the notes after the results.", "structure": {"cell": {"a": 7.18, "c": 4.386}, "sites": [["La", "3f", 0.4038, 0, 0], ["Ni", "1a", 0, 0, 0], ["Al", "3g", 0.7765, 0, 0.5], ["Si", "2d", "1/3", "2/3", 0.5]], "relaxed_in": "r²SCAN", "starting_structure": "a calculated one from the Alexandria database"}, "values": {"plasma_frequency_eV": 2.28, "rms_fermi_velocity_1e5_m_per_s": 3.17, "resistivity_times_mean_free_path_1e-16_ohm_m2": 33.0, "lowest_plasma_frequency_eV": 2.26, "highest_plasma_frequency_eV": 2.31, "resistivity_times_mean_free_path_along_best_axis_1e-16_ohm_m2": 30.8, "resistivity_times_mean_free_path_along_worst_axis_1e-16_ohm_m2": 34.2}, "ground_state": {"method": "r²SCAN", "program": "dft", "energy_above_hull_meV_per_atom": 85, "magnetic_order": "antiferromagnetic", "kind_of_order_is_decided_in_this_method": false}, "notes_on_the_results": {"notes": ["The plasma frequency is 2.26 eV in the ab plane and 2.31 along c, with a root mean square of 2.28. On their own k-mesh, these sums have 0.43 states per eV and atom at the Fermi level.", "The resistivity times λ is 34.2 × 10⁻¹⁶ Ω m² in the ab plane and 30.8 along c, with a harmonic mean of 33.0.", "The remaining notes are on the crystal's structure and ground state.", "The magnetic order is undecided, since the lowest states are too close to rank with confidence. Only some starts reach its moments, and DFT often gives such a metal moments that the real one lacks, so this one's may not be real."]}, "run_times": {"this_property": ["r²SCAN single point with band energies, 8 runs (18 atoms, 264 k-points, spin-polarised): from 53 s (bands at 46 k-points) to 2.3 min (bands at 320 k-points) on 16 vCPUs (AMD EPYC), summing to 14 min.", "BoltzTraP2, band interpolation and Boltzmann transport, 4 runs (18 atoms, 16 bands): from 3 s (46 irreducible k-points) to 8 s (665 irreducible k-points) on 4 vCPUs (AMD EPYC), summing to 21 s.", "Together these used 3.8 vCPU-hours."]}}